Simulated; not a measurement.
{"step": "WOCl4* → WCl4* + O*", "face": "tetragonal WSi₂(112)", "about": "Part of a network of reactions for the thermal atomic layer deposition of WSi2 on itself. The slab was cut from the crystal at rev-vdW-DF2's lattice (a = 3.226, c = 7.858 Å), and is 8.4 Å thick, with its lowest 57% of atoms held and Si outermost. In rev-vdW-DF2 it had the lowest surface energy of 19 endings of 9 low-index faces that aren't polar, each in its smallest cell, at chemical potentials midway between those of the film's equilibria with its two neighbouring solids. In rev-vdW-DF2's tests of this slab with Cl, CO and an adatom, a finer k-mesh than the energies' moved an energy of adsorption by up to 0.005 eV (0.3%), a wider cell (where the site was the same) by 0.04 eV (2.4%), and more held layers by 0.09 eV (5.5%), where the percentages are of those energies' mean size. Its outer atoms shift off their symmetric places, in patterns that lie within 0.02 eV a cell of one another. The film is taken to be this form of the crystal, though it may grow in another, or be amorphous.", "method": "Plane-wave PAW DFT in our DFT code. rev-vdW-DF2 made the structures and vibrations, from starts that learned potentials proposed, and r²SCAN+rVV10, optB88-vdW and RPBE are single points on those structures. optB88-vdW is close kin to rev-vdW-DF2, so their agreement shows little, and RPBE has no dispersion, so it binds large fragments too weakly. A star marks what is adsorbed. Each fragment is alone in its cell on a clean face, where a film that grows is crowded and rough. Energies are electronic, with no zero-point energy unless they say so. The slab is W24Si60, with its lowest 48 atoms held, in a cell of 1.24 nm² by 27.5 Å, with a dipole correction. Its k-mesh is 2×2 shifted for structures and 3×3 for energies, which are extrapolated from a Gaussian smearing of 0.2 eV. Each energy had a search for lower electronic states. rev-vdW-DF2's also tested for a magnet, and the other methods have spin only where it found one. Wavenumbers are with the slab held still, so by the reduced mass the stretch of a bond to one of its atoms is too low, by up to about half where that atom is much the lighter. Reactants and products are each at their lowest found, and apart, from runs that aren't among those timed here. For a metal complex that any cycle doses, a whole silane, H2, O2, O3 and N2O, that is only among the forms in which it lands from the gas. Free molecules and solids were relaxed in rev-vdW-DF2 too, in cells and meshes of their own, and each method has one cutoff for them and the slab. Atoms count as bonded within 1.22 times the sum of their covalent radii plus 0.1 Å, and hollows of different stacking aren't told apart.", "search": "The learned potential PET-MAD began 36 scans and 80 guesses with the bonds half made, and refined the lowest. Another learned potential climbed from 32 copies of the lowest tops. A second search began from a low pose of WOCl4* that DFT had relaxed, and DFT also tried pulling that apart. DFT tried 5 of the lowest paths, and a lower one may exist. Moves between sites and conformers are taken to be faster than the step. One calculator jumped between all these structures, which is the likely cause of any warning on its trajectory's energy.", "known_errors": ["Against 15 barriers of small molecules on Ru, Rh, Ir and NiAl, derived from measurements (three are those of functionals that match molecular beams, one of them RPBE), the mean absolute error was 0.41 eV (46% of the mean size) in rev-vdW-DF2, 0.50 (55%) in r²SCAN+rVV10, 0.35 (39%) in optB88-vdW and 0.16 (18%) in RPBE. On average rev-vdW-DF2 put the 7 from the gas 0.56 eV (77%) too low, the 5 splittings on the surface 0.29 eV (31%) too low and the 3 recombinations 0.28 eV (22%) too high. In rev-vdW-DF2, 29 differences between them of over 0.2 eV (0.87 on average) were 58% off, and 86% had the right sign. So rev-vdW-DF2 missed our pass mark (0.2 eV and 25%, with differences under 50% off and 85% right in sign). RPBE met it. Trends between faces are barely tested. No measured case had a halogen, a precursor or a large ligand, or was on Mo or a silicide.", "In all 26 whole reactions that were checked against tabulated enthalpies (of metal halides, carbonyls and RuO₄), all four methods put the way from the gaseous precursor to the film too far uphill, by a mean 1.6 to 1.9 eV a molecule (47% to 57% of the mean size). Their spread doesn't show this error, and how it's shared among the steps is unknown.", "A random 162 steps were searched again on PET-MAD alone, about three times as hard and from another seed. In rev-vdW-DF2 its top was over 0.1 eV lower (about 14% of a typical barrier) in 24, and that much higher in 11. Only 10 of the lower ones were converged saddles that lead to the products, and those were at most 0.5 eV lower.", "As a test of the program alone, VASP made r²SCAN+rVV10 single points on the same structures for 1099 steps of smaller fragments without spin. Its barriers differed from our DFT code's by a mean 0.004 eV (0.6% of their mean size), and by at most 0.03."], "outcome": "The top is a saddle that was converged on DFT's forces, with a negative curvature along its mode. DFT relaxations from its two sides gave the structures before and after it. Those could stop at 0.05 eV/Å, so either may be a shelf and no true minimum.", "top_above_the_reactants_eV": {"r²SCAN+rVV10": 0.97, "optB88-vdW": 1.13, "RPBE": 1.24}, "top_above_the_free_molecule_eV": {"r²SCAN+rVV10": -1.58, "optB88-vdW": -1.28, "RPBE": 0.41, "signs": "differ, but only by RPBE's"}, "rates": {"about": "By transition-state theory, at kT/h over the highest in free energy of the top and the two sides, with no tunnelling, diffusion or count of equivalent paths. Where two fragments meet, a constant is per site, and is to be multiplied by both coverages. The adsorbate's atoms vibrate harmonically on a rigid slab, with imaginary modes and those under 50 cm⁻¹ raised to that, which understates the entropy of what is loosely bound.", "°C": [200, 300, 400], "forward": {"rev-vdW-DF2_zero_point_change_to_the_top_eV": -0.03, "rev-vdW-DF2_prefactor_over_the_top_at_300_°C_per_s": "3.5e+12", "log10_rate_constant_per_s": {"rev-vdW-DF2": [1.7, 3.6, 5.0], "r²SCAN+rVV10": [2.5, 4.3, 5.6], "optB88-vdW": [0.8, 2.9, 4.3], "RPBE": [-0.3, 2.0, 3.6], "range": [2.8, 2.3, 2.0], "range_without_RPBE": [1.7, 1.4, 1.3]}}, "from_the_gas": {"about": "Of an ideal gas that is trapped at every collision, and then either leaves or takes this step, on 15 sites a nm².", "collisions_per_site_and_s_at_10_Pa": [4400.0, 4000.0, 3700.0], "log10_chance_per_collision": {"rev-vdW-DF2": [0.0, 0.0, 0.0], "r²SCAN+rVV10": [0.0, 0.0, 0.0], "optB88-vdW": [0.0, 0.0, 0.0], "RPBE": [-9.8, -8.8, -8.1], "range": [9.8, 8.8, 8.1], "range_without_RPBE": [0.0, 0.0, 0.0]}}}, "in_rev-vdW-DF2": {"apart": {"WOCl4*": "W to 1 Si and 1 W; Cl to 1 Si; O to 1 Si", "O*": "O to 2 Si"}, "along_the_path": {"before": {"eV_against_the_top_on_the_structures_mesh": -1.13, "parting_W1–O6_Å": 1.84, "bonded": "W to 2 Si and 1 W; Cl to 1 Si; O to 1 Si"}, "top": {"eV_against_the_top_on_the_structures_mesh": 0.0, "parting_W1–O6_Å": 2.21, "bonded": "W to 3 Si and 1 W; Cl to 1 Si (×3); O to 2 Si"}, "after": {"eV_against_the_top_on_the_structures_mesh": -0.98, "parting_W1–O6_Å": 3.65, "bonded": "W to 3 Si and 1 W; Cl to 1 Si (×3); O to 2 Si"}}, "at_the_top": {"bonds_to_the_slab_Å": {"W1–Si(s)": [2.43, 3.03, 3.15], "W1–W(s)": [2.81], "Cl2–Si(s)": [2.17], "Cl3–Si(s)": [2.34], "Cl4–Si(s)": [2.21], "O6–Si(s)": [1.74, 2.13]}, "own_bonds_Å": {"W1–Cl2": 2.52, "W1–Cl3": 2.48, "W1–Cl4": 2.63, "W1–Cl5": 2.38, "W1–O6": 2.21}, "bader_charge_e": -2.49, "bader_charges_e": {"W1": 1.32, "Cl2": -0.65, "Cl3": -0.59, "Cl4": -0.67, "Cl5": -0.51, "O6": -1.4}, "work_function_eV": {"clean": 4.63, "with_it": 5.18}, "d_band_centre_of_the_bonded_atoms_when_clean_eV": -0.31, "largest_move_of_a_slab_atom_Å": 0.76, "wavenumbers_cm-1": "114i 56 62 72 83 108 119 126 150 180 196 215 245 247 270 299 314 559", "structure_Å": "W1 0.00 0.00 1.48; Cl2 0.18 2.41 2.18; Cl3 -0.06 -2.44 1.92; Cl4 -2.50 -0.27 2.25; Cl5 0.48 -0.12 3.81; O6 2.12 0.25 0.90; W(s) -0.91 0.61 -1.12; Si(s) 1.36 -0.48 -0.48; Si(s) -2.76 -0.60 0.09; Si(s) 0.42 2.63 0.03; Si(s) 0.46 -3.66 -0.01; Si(s) 3.78 -0.81 0.10"}}, "notes": ["WCl4* has no energy, as it relaxed to WCl2* + 2 Cl*."], "doubts": ["Some of these results are doubtful; see the notes after them."], "notes_on_the_results": {"doubts": ["O* moves distant atoms of the slab by up to 0.49 Å, so its energy may include a change of the face itself.", "The top moves distant atoms of the slab by up to 0.54 Å, so its energy may include a change of the face itself."]}, "run_times": ["a search for a fragment's poses with the learned potential PET-MAD (90 atoms): 871 s on 16 vCPUs (AMD EPYC).", "a search for a step's saddles with the learned potential PET-MAD, 2 runs (90 atoms): 3,514 to 4,461 s each on 16 vCPUs (AMD EPYC).", "rev-vdW-DF2 search for a saddle and its ends in our DFT code, with the learned potential PET-MAD choosing the steps, 3 runs (90 atoms): 3,404 to 5,115 s each on 16 vCPUs (AMD EPYC).", "rev-vdW-DF2 relaxation of a slab in our DFT code (84 atoms): 26 s on 16 vCPUs (AMD EPYC).", "rev-vdW-DF2 single point on a slab in our DFT code, with a search for lower electronic states, 3 runs (84 to 90 atoms): 15 to 298 s each on 16 vCPUs (AMD EPYC).", "r²SCAN+rVV10 single point on a slab in our DFT code, with a search for lower electronic states, 2 runs (84 to 90 atoms): 90 to 101 s each on 16 vCPUs (AMD EPYC).", "optB88-vdW single point on a slab in our DFT code, with a search for lower electronic states, 2 runs (84 to 90 atoms): 30 to 61 s each on 16 vCPUs (AMD EPYC).", "RPBE single point on a slab in our DFT code, with a search for lower electronic states, 2 runs (84 to 90 atoms): 39 to 55 s each on 16 vCPUs (Intel Xeon).", "searches for saddles and their ends with a learned potential, and not DFT (90 atoms): 22 s on one shared H100.", "rev-vdW-DF2 force constants of an adsorbate by finite differences in our DFT code (90 atoms): 3,227 s on 16 vCPUs (Intel Xeon)."]}